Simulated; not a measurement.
{"formula": "Ca2LaGeN", "space_group": "P4/mmm", "property": "Bader charges", "method": {"name": "r²SCAN, with Bader's analysis of the density", "program": "our DFT code", "known_error": "In our tests on over 100 crystals, our DFT code's and VASP's mean charges of an element differed by 0.01 e in the median, and by about 0.3 e at most, in perchlorates, where our DFT code's match a calculation with all the electrons."}, "notes": ["A Bader charge is not an oxidation state: in a salt it's usually smaller, and in an alloy it also counts how the atoms share the space.", "Our own script averages the atoms' charges, and gives any maximum of the density on a bond between two like atoms of a non-metal or metalloid to those atoms.", "Electrons between the atoms, as in an electride, count as an atom's unless the density has a maximum there."], "caution": "The crystal's structure or ground state is in some doubt; see the notes after the results.", "structure": {"cell": {"a": 4.802, "c": 5.012}, "sites": [["Ca", "2e", 0, 0.5, 0.5], ["La", "1a", 0, 0, 0], ["Ge", "1c", 0.5, 0.5, 0], ["N", "1b", 0, 0, 0.5]], "relaxed_in": "r²SCAN", "starting_structure": "a calculated one from the Alexandria database"}, "values": {"mean_charges_e": {"Ca": 1.36, "La": 1.52, "Ge": -2.28, "N": -1.95}, "mean_basin_volumes_Å3": {"Ca": 14.5, "La": 23.5, "Ge": 45.7, "N": 17.4}}, "ground_state": {"method": "r²SCAN", "program": "our DFT code", "energy_above_hull_meV_per_atom": 0, "magnetic_order": "none"}, "notes_on_the_results": {"notes": ["The remaining notes are on the crystal's structure and ground state.", "The ground state's bands, in r²SCAN, touch or overlap only slightly, and that functional can close a real gap."]}, "run_times": {"this_property": ["Our DFT code, r²SCAN single point with Bader charges (5 atoms, 700 k-points): 18 s on 4 vCPUs (AMD EPYC)."]}}